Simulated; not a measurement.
{"formula": "Ag2FeGeS4", "space_group": "I-42m", "property": "altermagnetism and spin splitting", "method": {"name": "r²SCAN", "program": "dft", "known_error": "Its classing of a given order agreed with a second analysis for all 137 antiferromagnets in our tests, so it is as sure as the calculated order and structure."}, "notes": ["These values belong to the calculated collinear order, which may well not be the real one, and another order would have others.", "In the calculated order, spins are opposed in half of the Fe–Fe pairs at 5.37 Å and in half at 7.04 Å. The real crystal's pattern can be another.", "The remaining notes are on the crystal's structure and ground state.", "r²SCAN can choose the wrong magnetic order, or give one to a crystal that really has none."], "caution": "The crystal's structure or ground state is in some doubt; see the notes after the results.", "structure": {"cell": {"a": 5.372, "c": 11.851}, "sites": [["Ag", "4d", 0, 0.5, 0.25], ["Fe", "2a", 0, 0, 0], ["Ge", "2b", 0, 0, 0.5], ["S", "8i", 0.2436, 0.2436, 0.3919]], "relaxed_in": "r²SCAN", "starting_structure": "a calculated one from the Open Quantum Materials Database"}, "values": {"is_altermagnet": false, "largest_spin_moment_within_a_sphere_μB": 3.26}, "ground_state": {"method": "r²SCAN", "program": "dft", "energy_above_hull_meV_per_atom": 14, "magnetic_order": "antiferromagnetic"}, "notes_on_the_results": {"notes": ["It isn't an altermagnet, since a translation takes one spin's atoms to the other's, which makes the two spins' bands the same at every k-point. None of the orders that were searched is one.", "The remaining notes are on the crystal's structure and ground state.", "Without a U, the gap in r²SCAN of a compound with moments on an open d shell can be several times too narrow."]}}